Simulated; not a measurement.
{"formula": "Ti11Ir4Zn9", "space_group": "Cmmm", "property": "orbital make-up of the electronic states", "method": {"name": "r²SCAN, with Löwdin's projections of the states", "program": "our DFT code", "known_error": "In our tests on 61 crystals, our DFT code and VASP agreed within 0.05 eV on a centre and 1 point on a share nine times in ten, but another choice of orbitals often changes a share by 10 to 60% of itself, and typically moves a centre by 0.1 eV, or by 0.3 for an early metal's d and 0.7 for a metal's p."}, "notes": ["Our DFT code projects the states on free atoms' orbitals, made orthogonal by Löwdin's method, and our own script averages over energy, so counts and shares are approximate.", "A shell's centre is the mean energy of the middle 80% of its filled states, over all its element's atoms, and its marks are the means around their 10% and 90% points. Its count includes its share of the bonds, so a formally empty shell has one too.", "In our tests against measurement (in arXiv:1505.05245 and arXiv:2007.11150), r²SCAN put the d states of Zn and Cd 1.6 to 3.2 eV too high.", "Energies are from the Fermi level, and states are counted down to −12 eV, or −17 for Ti 3d and Zn 3d. A shell may have gaps between its marks, so its centre is a mean and needn't be a level. Weight in a distant band can pull a mark far out, and the centre too.", "Densities of states are of both spins, and are converged to about 5%, except beside narrow peaks and in dips. Those at the Fermi level are averaged over about 0.1 eV, so beside a steep edge they take in its tail.", "The rest of the states lies in shells that aren't named, such as most elements' outer s, or in no orbital, as between the atoms. Most metals' empty p shells aren't projected on, so their neighbours' counts and shares take in part of that weight.", "These states are calculated without spin–orbit coupling, which would split Ir 5d.", "The remaining notes are on the crystal's structure and ground state.", "r²SCAN can give a metal moments that are too large, or that the real one lacks, and can choose the wrong order."], "structure": {"cell": {"a": 12.93, "b": 19.501, "c": 2.972}, "sites": [["Ti", "2a", 0, 0, 0], ["Ti", "4g", 0.2947, 0, 0], ["Ti", "4i", 0, 0.158, 0], ["Ti", "4i", 0, 0.3653, 0], ["Ti", "8p", 0.2307, 0.1757, 0], ["Ir", "8q", 0.1569, 0.3967, 0.5], ["Zn", "2c", 0.5, 0, 0.5], ["Zn", "8q", 0.1029, 0.2613, 0.5], ["Zn", "8q", 0.1391, 0.071, 0.5]], "relaxed_in": "r²SCAN", "starting_structure": "a calculated one from the Alexandria database"}, "values": {"filled_shells": {"Ti 3d": {"electrons_per_atom": 3.1, "centre_eV": -1.85, "lower_mark_eV": -4.9, "upper_mark_eV": -0.3}, "Ir 5d": {"electrons_per_atom": 8.0, "centre_eV": -3.64, "lower_mark_eV": -5.3, "upper_mark_eV": -2.2}, "Zn 3d": {"electrons_per_atom": 9.9, "centre_eV": -7.26, "lower_mark_eV": -7.5, "upper_mark_eV": -6.9}}, "states_at_the_fermi_level_per_eV_per_atom": 0.44, "mean_states_per_eV_per_atom_in_ranges_from_the_fermi_level": {"−1.5 to 0 eV": 0.72, "−0.3 to 0 eV": 0.62, "0 to 0.3 eV": 0.41, "0 to 1.5 eV": 0.83}, "shares_at_the_fermi_level_percent": {"Ti 3d": 69, "Ir 5d": 6, "Zn 3d": 1, "the rest": 23}, "states_at_the_fermi_level_per_eV_per_atom_of_its_element": {"Ti 3d": 0.67, "Ir 5d": 0.16, "Zn 3d": 0.011}}, "ground_state": {"method": "r²SCAN", "program": "our DFT code", "energy_above_hull_meV_per_atom": 45, "magnetic_order": "ferromagnetic"}, "notes_on_the_results": {"notes": ["Within 1.5 eV of the Fermi level the density of states, per eV and atom and averaged over about 0.1 eV, is highest (1.49) at the upper end of that range. Within 1.5 eV of the Fermi level it is lowest (0.40) at +0.10 eV."]}, "run_times": {"this_property": ["Our DFT code, r²SCAN single point with density of states (24 atoms, 192 k-points, 792-point k-mesh for the density of states, spin-polarised): 4.9 min on 16 vCPUs (Intel Xeon)."]}}